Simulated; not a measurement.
{"formula": "Mg2Sn", "space_group": "Fm-3m", "property": "the elastic constants, and the bulk, shear and Young's moduli", "method": {"name": "small strains, starting from the crystal as relaxed in r²SCAN+D4", "program": "our DFT code", "run_in": "r²SCAN+D4", "as_run": ["Our DFT code strained the relaxed crystal, in r²SCAN+D4."], "in_general": "The cell is strained slightly along each independent direction, its atoms are relaxed, and the elastic constants are read from the stresses, in the ground state's own method and magnetic order. The moduli are Hill's means for a dense polycrystal at 0 K. They say how a perfect crystal gives at first, and nothing of when it yields or breaks. Our DFT code, VASP or ABINIT gives the forces and stresses, and our own scripts fit the constants to them. Outside our DFT code they also relax the atoms, and they correct VASP's stress for its cutoff."}, "notes": ["Our DFT code strained the relaxed crystal, in r²SCAN+D4."], "values": {"bulk_modulus_in_GPa": 47, "shear_modulus_in_GPa": 37, "Young's_modulus_in_GPa": 88}, "structure": {"cell": {"a": 6.737}, "sites": [["Mg", "8c", 0.25, 0.25, 0.25], ["Sn", "4a", 0, 0, 0]], "relaxed_in": "r²SCAN+D4", "starting_structure": "a measured one from the Crystallography Open Database"}, "notes_on_the_results": {"notes": ["Elastic constants in GPa (atoms relaxed under strains of about 1%): C₁₁ = 90.3, C₁₂ = 25.8, C₄₄ = 41.0.", "A polycrystal, by Hill's mean: bulk modulus 47.3 GPa, shear modulus 37.2 GPa, Young's modulus 88.5 GPa, Poisson's ratio 0.19.", "A scan of these strained cells with the program dftd4 found no sharp step in D4."]}, "run_times": {"this_calculation": ["Our DFT code, r²SCAN+D4 relaxation in a fixed cell for the elastic constants, 2 runs (3 atoms, 16×16×16 k-mesh, 3 steps): 12 to 20 s each on 16 vCPUs.", "Our DFT code, r²SCAN+D4 relaxation in a fixed cell for the elastic constants (3 atoms, 16×16×16 k-mesh, 1 step): 7 s on 4 vCPUs (Intel Xeon).", "dftd4, D4 dispersion coefficients under strain (3 atoms): 1 s on 4 vCPUs (Intel Xeon).", "Together these used 9.1 vCPU-minutes."]}}